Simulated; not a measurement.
{"formula": "CuAu6In", "space_group": "P4/mmm", "property": "relaxed structure and formation energy", "method": {"name": "r²SCAN", "program": "dft", "known_error": "On alloys and other crystals with few anions or none in our tests, it missed measured formation enthalpies by 0.05 eV per atom and volumes by 1.5% on average. Its competing phases and elements may have used any of our builds. Put on one zero, their energies agreed within 0.13 meV per atom in nine of ten, but about one magnetic run in fifty ended in another state."}, "notes": ["A learned potential took the relaxation's first steps, and DFT finished it. No distortion of lower symmetry was looked for, except any that an order of spins or orbitals brings, so the crystal may be unstable against one.", "The values with spin–orbit coupling rest on a further run, with no atom moved. All the others leave it out.", "The hull is built from a list of measured and predicted phases of these elements, in the same method. Most of those were relaxed by a learned potential and then loosely by DFT, which in a few left the potential's cell as it was.", "In our tests the cohesive energies of 22 transition metals missed by 0.4 eV per atom on average, and a compound carries its elements' errors in proportion.", "The states at the Fermi level are averaged over about 0.1 eV.", "A label such as Au1 counts that element's sites, in the structure's order.", "The formation energy is relative to fcc Cu, fcc Au and tetragonal In."], "values": {"formation_energy_eV_per_atom": -0.068, "energy_above_hull_meV_per_atom": 21, "cohesive_energy_eV_per_atom": 3.42, "band_gap_eV": 0.0, "states_at_fermi_level_per_eV_per_atom": 0.3, "unenhanced_sommerfeld_coefficient_mJ_per_K2_per_mol_of_atoms": 0.72, "density_g_per_cm3": 16.34, "volume_Å3_per_atom": 17.27, "magnetic_order": "none", "formation_energy_with_spin_orbit_eV_per_atom": -0.074, "band_gap_with_spin_orbit_eV": 0.0, "states_at_fermi_level_with_spin_orbit_per_eV_per_atom": 0.32, "dimensions_of_bonding": 3, "is_polar": false, "nearest_neighbours_Å": {"Au–Au": 2.82, "Cu–Au": 2.82, "Au–In": 2.92}, "neighbours": {"Cu": "12 Au (8 at 2.82 and 4 at 2.92 Å) [cuboctahedron]", "Au1": "8 Au at 2.82 Å and 4 Cu at 2.92 Å [cuboctahedron]", "Au2": "4 In at 2.92 Å and 8 Au at 2.96 Å [cuboctahedron]", "Au3": "2 Cu at 2.82 Å, 8 Au (2 at 2.82, 4 at 2.92 and 2 at 2.96 Å) and 2 In at 2.96 Å [cuboctahedron]", "In": "12 Au (4 at 2.92 and 8 at 2.96 Å) [cuboctahedron]"}, "lowest_mixture_of_other_formulas": [{"formula": "CuAu2", "space_group": "I4/mmm", "share_of_atoms": 0.375, "formation_energy_eV_per_atom": -0.046, "structure_is_from": "Alexandria"}, {"formula": "Au10In3", "space_group": "P6_3/m", "share_of_atoms": 0.325, "formation_energy_eV_per_atom": -0.131, "structure_is_from": "the Materials Project"}, {"formula": "Au5In", "space_group": "R32", "share_of_atoms": 0.3, "formation_energy_eV_per_atom": -0.095, "structure_is_from": "Alexandria"}], "energy_above_that_mixture_meV_per_atom": 21}, "structure": {"cell": {"a": 4.129, "c": 8.106}, "sites": [["Cu", "1a", 0, 0, 0], ["Au", "1c", 0.5, 0.5, 0], ["Au", "1d", 0.5, 0.5, 0.5], ["Au", "4i", 0, 0.5, 0.2375], ["In", "1b", 0, 0, 0.5]], "relaxed_in": "r²SCAN", "before_relaxation": {"source": "a calculated one from the Alexandria database", "space_group": "P4/mmm", "cell": {"a": 4.281, "c": 7.842}, "sites": [["Cu", "1a", 0, 0, 0], ["Au", "1c", 0.5, 0.5, 0], ["Au", "1d", 0.5, 0.5, 0.5], ["Au", "4i", 0, 0.5, 0.2376], ["In", "1b", 0, 0, 0.5]]}}, "notes_on_the_results": {"notes": ["Another structure of this formula, one from Alexandria in space group P4/mmm too, with much the same sites, lies 6 meV per atom above the crystal.", "No lower state came from starting with parallel spins."]}, "run_times": {"relaxation_and_ground_state": ["The learned potential PET-MAD, first guess at the structure, which DFT may not use (8 atoms): 11 s on 4 vCPUs (AMD EPYC).", "r²SCAN single point, 5 runs (8 atoms): from 8 s (216 k-points, light settings) to 13 s (648 k-points) on 4 vCPUs (AMD EPYC), summing to 53 s.", "r²SCAN relaxation (8 atoms, 294 k-points, 8 steps): 22 s on 4 vCPUs (AMD EPYC).", "r²SCAN relaxation (8 atoms, 648 k-points, 6 steps): 15 s on 16 vCPUs (Intel Xeon).", "r²SCAN single point with band energies (8 atoms, 384 k-points, bands at 160 k-points): 25 s on 4 vCPUs (AMD EPYC).", "r²SCAN single point with density of states (8 atoms, 128 k-points, 1,024-point k-mesh for the density of states): 18 s on 4 vCPUs (AMD EPYC).", "r²SCAN+SOC single point with density of states (8 atoms, 128 k-points, 1,024-point k-mesh for the density of states): 21 s on 16 vCPUs (AMD EPYC).", "Together these used 18 vCPU-minutes."]}}